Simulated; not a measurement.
{"formula": "SrCo4O8", "space_group": "C2/m", "property": "Bader charges", "method": {"name": "r²SCAN+U (U = 2.3 eV on Co), with Bader's analysis of the density", "program": "our DFT code", "known_error": "In our tests on over 100 crystals, our DFT code's and VASP's mean charges of an element differed by 0.01 e in the median, and by about 0.3 e at most, in perchlorates, where our DFT code's match a calculation with all the electrons."}, "notes": ["Sites are numbered by element in the order of the structure's list, and are given only where an element's atoms differ by 0.05 e or more.", "A Bader charge is not an oxidation state: in a salt it's usually smaller, and in an alloy it also counts how the atoms share the space.", "Our own script averages the atoms' charges, and gives any maximum of the density on a bond between two like atoms of a non-metal or metalloid to those atoms.", "The remaining notes are on the crystal's structure and ground state.", "In our tests on oxides, the gap in r²SCAN with a U missed measured ones by 0.5 eV on average, and was about as often too wide as too narrow.", "r²SCAN+U can choose the wrong magnetic order, or give one to a crystal that really has none.", "With a U, an order of the d orbitals can distort a crystal far more than it really does."], "structure": {"cell": {"a": 9.692, "b": 5.626, "c": 6.654, "beta": 117.9}, "sites": [["Sr", "2a", 0, 0, 0], ["Co", "2c", 0, 0, 0.5], ["Co", "2d", 0, 0.5, 0.5], ["Co", "4f", 0.25, 0.25, 0.5], ["O", "4i", 0.2214, 0, 0.662], ["O", "4i", 0.2776, 0, 0.3325], ["O", "8j", 0.0327, 0.25, 0.3344]], "relaxed_in": "r²SCAN+U (U = 2.3 eV on Co)", "starting_structure": "a calculated one, made by putting other elements into a structure from the Materials Project or the Crystallography Open Database and relaxing it with the learned potential PET-OMat"}, "values": {"mean_charges_e": {"Sr": 1.71, "Co": 1.59, "O": -1.01}, "charges_of_unlike_sites_e": {"Co1": 1.49, "Co2": 1.55, "Co3": 1.65, "O1": -0.94, "O2": -1.01, "O3": -1.04}, "mean_basin_volumes_Å3": {"Sr": 19.4, "Co": 6.9, "O": 13.0}}, "ground_state": {"method": "r²SCAN+U", "program": "our DFT code", "energy_above_hull_meV_per_atom": 29, "magnetic_order": "antiferromagnetic"}, "notes_on_the_results": {"notes": ["The basins leave out 6% of the cell, where the density is under 0.001 electrons per bohr³.", "The remaining notes are on the crystal's structure and ground state.", "The crystal's relaxation began in space group R-3m with 13 atoms in the primitive cell, and didn't keep that symmetry."]}, "run_times": {"this_property": ["Our DFT code, r²SCAN+U single point with Bader charges (13 atoms, 240 k-points, spin-polarised): 89 s on 16 vCPUs (AMD EPYC)."]}}